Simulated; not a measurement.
{"formula": "SnV4S8", "space_group": "F-43m", "property": "lattice thermal conductivity", "of": {"temperature_K": 300}, "method": {"name": "the phonons' Boltzmann equation with three-phonon, four-phonon and isotope scattering but none by spins, and wave-like tunnelling between branches, on forces from r²SCAN", "program": "The DFT code, phono3py 4.13 and FourPhonon 1.3, with our own scripts for the force constants", "known_error": "Our test against measurement left out runs that failed such a check."}, "notes": ["The crystal is taken as perfectly ordered, and any mixing of its elements on one kind of site, as in a solid solution, would usually lower the conductivity, and greatly if their masses differ widely.", "An element's sites are numbered in the order in which the structure lists them.", "Wavevectors q are in the reciprocal axes of the conventional cell.", "The values leave out spin–orbit coupling.", "The remaining notes are on the crystal's structure and ground state.", "r²SCAN can choose the wrong magnetic order, or give one to a crystal that really has none."], "caution": "Some of these results are doubtful; see the notes after them.", "values": {"conductivity_W_per_m_K": null}, "structure": {"cell": {"a": 9.986}, "sites": [["Sn", "4a", 0, 0, 0], ["V", "16e", 0.3924, 0.3924, 0.3924], ["S", "16e", 0.1396, 0.1396, 0.1396], ["S", "16e", 0.6236, 0.6236, 0.6236]], "relaxed_in": "r²SCAN", "starting_structure": "a calculated one, made by putting other elements into a structure from the Materials Project or the Crystallography Open Database and relaxing it with the learned potential PET-OMat"}, "ground_state": {"method": "r²SCAN", "program": "dft", "energy_above_hull_meV_per_atom": 12, "magnetic_order": "antiferromagnetic"}, "notes_on_the_results": {"notes": ["The conductivity isn't settled, since the fitted force constants miss the cubic forces by 31.3%, where the limit is 25%. That is a failure of the fit, which in a magnet or a metal can come of the electrons changing their state as the atoms move.", "The solution itself came to 10.0 W/(m K), as a mean over directions. That and the figures below may be far off, and count as no values. The force constants were fitted to the forces in 28 randomly displaced supercells, without the long-range forces of Born charges, for which the crystal's gap in r²SCAN is too narrow.", "The forces are those of the antiferromagnetic state that was calculated, at 0 K. Its spins then have less symmetry than the crystal, so the fit averages the force constants over their domains, and misses the harmonic forces by 12.3%. Heat that the spins carry is left out, and so is their scattering of phonons. That scattering would lower the lattice's part, above all where the spins are disordered. In our test at 300 K, MnF₂, MnO and MnTe, and NiO and Fe₂O₃ with a U, came out at 0.7 to 1.4 times their measured conductivities, but Cr₂O₃ at 3.4 times.", "The heat capacity is 1.92 MJ/(m³ K). In displacements as large as classical thermal motion's, the cubic forces are 17% of the harmonic ones. The strongest bonds set that figure, which says little of a loosely held atom. Over all the modes, most of which carry little heat, the phonons' widths are on average 0.7% of their frequencies. Four-phonon collisions make 3% of the scattering of those that carry the heat.", "Half of the heat is carried by phonons below 54 cm⁻¹, and nine tenths below 109, in a spectrum that reaches 410 and whose widest gap runs from 301 to 330. Half is carried by free paths of over 110 nm, in modes that hold 0.71% of the heat capacity. Half is carried by phonons that are faster than 3.0 km/s, and half by those that live longer than 26 ps. These medians follow whichever modes still carry the heat, so more scattering can raise them.", "By frequency, in steps of 20 cm⁻¹ from zero, the shares of the heat are 8, 33, 14, 19, 14, 4, 1, 1 and 2%, with 4% above 180. By branch, counted from the lowest at each wavevector, the first 6 carry 24, 32, 32, 1, 2 and 1%, and the other 33 together 7%.", "These are the 8 modes with the largest shares of the heat on this mesh of 729 wavevectors, each with its number of equivalent wavevectors, its frequency, speed and lifetime, and their joint share: branch 3 at q = (1/9, 1/9, 1/9), ×8, 36 cm⁻¹, 5.5 km/s, 99 ps, 9.9%; branch 3 at q = (1/3, 1/9, 1/9), ×24, 64 cm⁻¹, 4.9 km/s, 26 ps, 4.4%; branch 3 at q = (2/9, 0, 0), ×6, 38 cm⁻¹, 5.0 km/s, 74 ps, 4.4%; branch 2 at q = (1/3, 1/9, 1/9), ×24, 39 cm⁻¹, 3.0 km/s, 64 ps, 4.2%; branch 1 at q = (1/9, 1/9, 1/9), ×8, 19 cm⁻¹, 2.9 km/s, 140 ps, 4.1%; branch 2 at q = (1/9, 1/9, 1/9), ×8, 19 cm⁻¹, 2.9 km/s, 140 ps, 4.1%; branch 2 at q = (2/9, 2/9, 0), ×12, 35 cm⁻¹, 3.4 km/s, 74 ps, 3.3%; branch 3 at q = (2/9, 2/9, 0), ×12, 56 cm⁻¹, 5.0 km/s, 30 ps, 2.9%. The modes nearest Γ also stand for the longer waves that the mesh misses, so their shares, and those of the lowest frequencies, depend on the mesh.", "It would be 3% higher without four-phonon scattering, 1% higher with one isotope of each element, and 1% lower by relaxation times, which treat every collision as resisting the flow. Tunnelling between modes gives 2% of it, or 0.17 W/(m K), which is left out of the shares of the heat above. Our own correction for the longest sound waves, which phono3py's mesh samples poorly, gives 14% of the conductivity. In grains of 100 nm, whose walls scatter every phonon, it is 4.88 W/(m K), or 49% as much. That includes 0.15 W/(m K) of tunnelling, which was calculated again with the walls' scattering added to the modes' widths. Of the heat in those grains, tunnelling aside, half is carried below 72 cm⁻¹ and nine tenths below 172, and the lowest three branches carry 77%.", "By the fitted force constants, the lowest optical mode at Γ is 112 cm⁻¹, with 58% of its kinetic energy on Sn, 25% on S (14% on S1 and 11% on S2) and 17% on V; and the lowest mode of the waves that double the cell, at L, is 69 cm⁻¹, moving the atoms mostly across the wavevector, with 43% of its kinetic energy on S (22% on S2 and 21% on S1), 38% on V and 19% on Sn. A mode can be low because its atoms are heavy, so these shares needn't show which atom is held most loosely.", "A separate calculation of its harmonic spectrum, by frozen waves, found no imaginary mode at its own wavevectors.", "The remaining notes are on the crystal's structure and ground state.", "In its magnetic order, a distortion strains the crystal by up to 1.1% and shifts atoms by up to 0.04 Å, which is averaged out in the structure that is given.", "Calculated moments can open a gap as narrow as this crystal's in one that is really a metal, as r²SCAN's do in TaSe₂, though a real gap may also be wider."]}, "run_times": {"this_property": ["Drawing of randomly displaced supercells: 2 s on 4 vCPUs (AMD EPYC).", "r²SCAN single point, 34 runs (spin-polarised): from 71 s (78 atoms, 12 k-points) to 8.8 min (130 atoms, 20 k-points) on 16 vCPUs (AMD EPYC), summing to 2.6 h.", "phono3py and FourPhonon, phonon Boltzmann transport with three-phonon scattering and randomly sampled four-phonon processes, after a fit of force constants to given forces (13 atoms, 729 three-phonon q-points): 75 s on 16 vCPUs (AMD EPYC).", "Together these used 43 vCPU-hours."]}}